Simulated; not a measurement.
{"formula": "TiNbCo", "space_group": "Cmcm", "property": "optical response and colour of a metal", "method": {"name": "r²SCAN", "program": "dft", "known_error": "In our tests on 21 metals, its reflectance near 633 nm missed the measured one by 4 percentage points in the median, but by 19 to 28 in copper, TiN and AuAl₂, and in an earlier test by 38 in VN."}, "notes": ["The spectrum is that of independent particles, without local fields or spin–orbit coupling. The free electrons' damping isn't calculated, but taken as 0.1 eV. The transitions between bands are smeared by 0.1 eV, and their lifetimes, which would smooth peaks and dips, are left out.", "A reflectance is a flat surface's at normal incidence, and the colour is that of its mirror reflection in daylight. They and ε are means over polarisations. The film is free-standing and has that mean ε, and the sunlight is AM1.5G. The sphere is far smaller than the wavelength, and a value for a range is a mean over photon energy.", "These are the figures of the magnetic order that is given, and can change much with that order. The plasma energy and colour can be far off if the moments are false.", "The lowest plasmon is taken as the first energy at which ε₁ rises through zero with an ε₂ under 2, or under 5 if that zero is sharp. The strongest peak of energy loss can lie far higher. Over 8 eV ε₁ often grazes zero, so the plasmon can be many eV wide, and another zero could have counted. Its energy hasn't been tested against measurement.", "The remaining notes are on the crystal's structure and ground state.", "r²SCAN puts the magnetic metals Cr, Fe and Co too low in energy beside many of their compounds, so one that has been made can seem unstable, most of all where that element is among its competing phases.", "r²SCAN can give a metal moments that are too large, or that the real one lacks, and can choose the wrong order."], "structure": {"cell": {"a": 4.307, "b": 9.875, "c": 4.293}, "sites": [["Ti", "4c", 0, 0.095, 0.25], ["Nb", "4c", 0, 0.4071, 0.25], ["Co", "4c", 0, 0.7507, 0.25]], "relaxed_in": "r²SCAN", "starting_structure": "a calculated one from the Alexandria database"}, "values": {"unscreened_plasma_energy_of_free_electrons_eV": 4.02, "least_unscreened_plasma_energy_over_polarisations_eV": 3.31, "polarisation_of_plasmon_and_onset": "along c", "lowest_plasmon_eV": 18.59, "interband_onset_eV": null, "reflectance_percent": {"450 nm": 57, "550 nm": 60, "633 nm": 61, "650 nm": 61}, "permittivity_at_633_nm": {"ε1": 2.0, "ε2": 34}, "interband_ε2": {"0.5 eV": 52, "0.75 eV": 37, "1 eV": 36, "1.25 eV": 34, "1.5 eV": 38, "2 eV": 33, "3 eV": 19, "5 eV": 12}, "colour_CIELAB": {"L*": 82, "a*": -1, "b*": 3, "C*": 3}, "sunlight_absorbed_by_an_opaque_piece_percent": 40, "daylight_through_a_10_nm_film_percent": 14, "width_of_hyperbolic_range_eV": 0.0, "absorption_of_a_small_sphere_in_water_um2_per_um3": {"400 to 700 nm": 11, "700 to 1350 nm": 3.5}, "mean_interband_ε2_from_800_to_2500_nm": 38}, "ground_state": {"method": "r²SCAN", "program": "dft", "energy_above_hull_meV_per_atom": 104, "magnetic_order": "ferromagnetic"}, "notes_on_the_results": {"notes": ["The free electrons' plasma energy is 4.02 eV (4.2 along a, 3.3 along b and 4.5 along c). The plasmon is given for light polarised along c, where the crystal conducts best. That polarisation's ε₁ first rises through zero at 0.83 eV, but with an ε₂ of 35 that is too damped to count as a plasmon. The lowest zero that is sharp, or has little loss, is the plasmon at 18.59 eV.", "For light polarised along c, the ε₂ of the transitions between bands is already over 1 at 0.3 eV, the lowest energy that is looked at, so no onset is given. A clear window, in which it stays under 1 just above the plasmon, is looked for only where the plasmon lies under 5 eV.", "At 633 nm, by axis, ε is 3.7 + 36i along a, −2.1 + 29i along b and 4.3 + 38i along c.", "The absorption of a small sphere of it in water has no strong, clear peak between 0.5 and 5 eV, but rises to 41 μm² per μm³ by 5 eV. The sphere's plasmon needs ε₁ near −3.5 and a small ε₂.", "From 1.63 eV to 2.13 eV, ε₁ is negative for one polarisation and positive for another, and that is the widest of several such stretches. But to count as hyperbolic it has to be larger in size than ε₂ in both, and no such range is 0.05 eV wide. Within that stretch it comes nearest at 1.92 eV, where ε is 5.0 + 37i along a, −2.2 + 30i along b and 5.9 + 38i along c."]}, "run_times": {"this_property": ["r²SCAN single point with independent-particle optics (6 atoms, 1,024 k-points, 512-point k-mesh for the optics, 105 bands, k·p interpolation between the k-points, spin-polarised): 1.8 min on 4 vCPUs (AMD EPYC)."]}}